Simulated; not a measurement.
{"formula": "Y3GaC", "space_group": "Pm-3m", "property": "Seebeck coefficient against doping and temperature", "of": {"carriers": "holes"}, "method": {"name": "Boltzmann equation at a constant relaxation time, on HSE06's bands with spin–orbit coupling, as our own script fitted them to its levels and r²SCAN's", "program": "The DFT code and BoltzTraP2 26.3.1", "known_error": "In our tests on five undoped semimetals at 300 K, it had the wrong sign in two, and missed the measured coefficients by 8 to 79 μV/K, while it gave another, Fe₂VAl, a false gap of about 1 eV. In later tests with the DFT code on ScAs and WSi₂, whose bands overlap by over 1 eV, it had the right signs, and missed their small coefficients by up to 7 μV/K. Our only test on a doped crystal whose bands overlap by over 0.1 eV in r²SCAN was Cu₃SbSe₄, which is really a semiconductor, and there it missed measured coefficients by up to 370 μV/K."}, "notes": ["BoltzTraP2 interpolated the bands from 138 k-points that symmetry leaves distinct, and misses further points near the edges by about 2 meV.", "Each mass is that of one parabolic band with as many holes and the same conductivity or Seebeck coefficient. Those are of the holes alone, and count the undoped crystal's own among them.", "While one sign of carrier conducts, the coefficient depends on how the relaxation time changes with energy, and not on its length. The second set of values has scattering in proportion to the density of states, which in doped crystals missed measurements by more, nearly always falling short, and sometimes had the wrong sign. Among undoped semimetals it had the measured sign in CoSi, NbP, NbAs, TaAs and ScAs, but on r²SCAN's bands not in Fe₂VAl.", "Doping only moves the Fermi level in the static crystal's bands, which is crude at 10²¹ per cm³. Phonon drag and polarons are left out, and whether the crystal can be so doped or so heated isn't calculated.", "The remaining notes are on the crystal's structure and ground state.", "A real form can lie above another if it is made at high pressure or temperature. DFT can also misrank two forms, as r²SCAN puts rutile above anatase, and hcp Co above bcc."], "caution": "Some of these results are doubtful; see the notes after them.", "structure": {"cell": {"a": 4.855}, "sites": [["Y", "3c", 0, 0.5, 0.5], ["Ga", "1a", 0, 0, 0], ["C", "1b", 0.5, 0.5, 0.5]], "relaxed_in": "r²SCAN", "starting_structure": "a calculated one from the Materials Project"}, "values": {"net_doping_per_cm3": [1e+18, 1e+19, 1e+20, 1e+21], "seebeck_coefficient_microvolt_per_K": {"300 K": [-33, -30, 8, 41], "600 K": [-24, -21, 13, 76], "900 K": [-14, -12, 13, 98]}, "seebeck_coefficient_with_scattering_by_density_of_states_microvolt_per_K": {"300 K": [22, 23, 22, -28], "600 K": [18, 18, 17, -32], "900 K": [5, 6, 5, -27]}, "conductivity_over_relaxation_time_1e18_per_ohm_m_s": {"300 K": [12, 12, 11, 40], "600 K": [14, 14, 14, 38], "900 K": [19, 19, 18, 35]}, "undoped_seebeck_coefficient_microvolt_per_K": {"300 K": -33, "600 K": -25, "900 K": -14}, "undoped_seebeck_coefficient_with_scattering_by_density_of_states_microvolt_per_K": {"300 K": 22, "600 K": 18, "900 K": 5}, "undoped_conductivity_over_relaxation_time_1e18_per_ohm_m_s": {"300 K": 12, "600 K": 14, "900 K": 19}, "undoped_carriers_of_each_sign_per_cm3": {"300 K": 6.6e+19, "600 K": 1e+20, "900 K": 1.7e+20}, "fermi_level_below_the_valence_band_top_eV": {"300 K": [0.12, 0.12, 0.17, 0.42], "600 K": [0.13, 0.14, 0.17, 0.4], "900 K": [0.14, 0.14, 0.17, 0.36]}, "conductivity_mass_in_electron_masses": {"300 K": [0.38, 0.38, 0.4, 0.71], "600 K": [0.43, 0.43, 0.46, 0.75], "900 K": [0.54, 0.54, 0.57, 0.83]}, "seebeck_mass_in_electron_masses": {"300 K": [0.5, 0.5, 0.51, 1.4], "600 K": [0.58, 0.58, 0.62, 1.3], "900 K": [0.78, 0.78, 0.82, 1.4]}, "highest_power_factor_over_relaxation_time_1e10_W_per_m_K2_s": {"300 K": 6.8, "600 K": 22, "900 K": 33}, "doping_at_that_power_factor_per_cm3": {"300 K": 1e+21, "600 K": 1e+21, "900 K": 1e+21}, "seebeck_coefficient_at_that_power_factor_microvolt_per_K": {"300 K": 41, "600 K": 76, "900 K": 98}, "overlap_of_these_bands_eV": 0.22}, "ground_state": {"method": "r²SCAN", "program": "dft", "energy_above_hull_meV_per_atom": 8, "magnetic_order": "none"}, "notes_on_the_results": {"notes": ["The bands are r²SCAN's, corrected by a fit to HSE06's own levels at 56 k-points. Near the edges the fit misses a point that is left out of it by about 7 meV, on average.", "The bands have an overlap of 0.22 eV, against an overlap of 0.14 eV in r²SCAN with spin–orbit coupling. A narrow gap or an overlap can change much with the method, and these results with it.", "Within 0.3 eV of their top, the valence bands have maxima at Γ (one valley).", "If the real crystal has a gap, even HSE06 may leave it too narrow or closed, since the structure was relaxed without one, which can move the bonds that set it.", "The undoped crystal's own electrons and holes change the coefficient by 10 μV/K or more up to 10²⁰ per cm³ at 300 K, up to 10²⁰ at 600 K and up to 10²¹ at 900 K, and the second set's often at heavier doping and lower temperature too. Those values, of which some even have their sign reversed, hang on the overlap, and on giving electrons and holes the same relaxation time.", "The undoped values hang on the overlap, and the coefficient above all on the assumption that electrons and holes have the same relaxation time. At 300, 600 and 900 K the two sets disagree even in its sign, so the bands alone don't settle it.", "The highest power factor is sought among the dopings of 10¹⁷ to 10²¹ per cm³ that give the coefficient the carriers' own sign, and leave the Fermi level within 0.5 eV of the overlap. At 300, 600 and 900 K it is still rising at one of those limits. At 300, 600 and 900 K its coefficient is under 100 μV/K in size, so the carriers' own conduction of heat would leave a poor thermoelectric.", "The remaining notes are on the crystal's structure and ground state.", "The crystal lies 8 meV per atom above another structure of this formula, one built by analogy with a form of Y₃CdC, in space group Imma.", "The ground state's bands, in r²SCAN, touch or overlap only slightly, and that functional can close a real gap."]}, "run_times": {"this_property": ["r²SCAN+SOC single point with band energies, 6 runs (5 atoms, 500 k-points): from 13 s (bands at 23 k-points) to 21 s (bands at 31 k-points) on 4 vCPUs (AMD EPYC), summing to 1.7 min.", "r²SCAN+SOC single point with band energies (5 atoms, 500 k-points, bands at 46 k-points): 13 s on 16 vCPUs (AMD EPYC).", "Gaussian-process model of a hybrid's correction to the bands, 3 runs: 1 s each on 4 vCPUs (Intel Xeon), summing to 3 s.", "HSE06+SOC single point with band energies, 2 runs (5 atoms, 54 k-points, light settings): 3.1 min (bands at 20 k-points) and 5.5 min (bands at 28 k-points) on 16 vCPUs (AMD EPYC).", "BoltzTraP2, band interpolation and Boltzmann transport (5 atoms, 8 bands, 138 irreducible k-points): 10 s on 4 vCPUs (Intel Xeon).", "BoltzTraP2, band interpolation and search for valleys (5 atoms, 8 bands, 138 irreducible k-points): 7 s on 4 vCPUs (Intel Xeon).", "Together these used 2.5 vCPU-hours."]}}